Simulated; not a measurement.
{"formula": "BaFeRuO6", "space_group": "P312", "property": "altermagnetism and spin splitting", "method": {"name": "r²SCAN+U (U = 2.5 eV on Fe)", "program": "dft", "known_error": "Its classing of a given order agreed with a second analysis for all 137 antiferromagnets in our tests, so it is as sure as the calculated order and structure."}, "notes": ["These values belong to the calculated collinear order, which may well not be the real one, and another order would have others.", "The remaining notes are on the crystal's structure and ground state.", "r²SCAN+U can choose the wrong magnetic order, or give one to a crystal that really has none."], "caution": "The crystal's structure or ground state is in some doubt; see the notes after the results.", "values": {"is_altermagnet": false, "largest_spin_moment_within_a_sphere_μB": 3.87}, "structure": {"cell": {"a": 5.241, "c": 5.524}, "sites": [["Ba", "1a", 0, 0, 0], ["Fe", "1d", "1/3", "2/3", 0.5], ["Ru", "1f", "2/3", "1/3", 0.5], ["O", "6l", 0.4208, 0.0145, 0.7011]], "relaxed_in": "r²SCAN+U (U = 2.5 eV on Fe)", "starting_structure": "a calculated one from the Alexandria database"}, "ground_state": {"method": "r²SCAN+U", "program": "dft", "energy_above_hull_meV_per_atom": 96, "magnetic_order": "antiferromagnetic", "kind_of_order_is_decided_in_this_method": false}, "notes_on_the_results": {"notes": ["In the calculated order, spins are opposed in all of the Fe–Ru pairs at 3.03 Å. The real crystal's pattern can be another.", "It isn't an altermagnet, since a translation takes one spin's atoms to the other's, which makes the two spins' bands the same at every k-point. None of the orders that were searched is one.", "The remaining notes are on the crystal's structure and ground state.", "Another structure of this formula, one from Alexandria in space group P312 too, with much the same sites but 3% smaller in volume, lies 23 meV per atom below the crystal.", "The magnetic order is undecided, since the lowest states are too close to rank with confidence.", "The Ru ions lie on a symmetry axis and, by a rough count from the net moment, may have their d level partly filled, and no run started from a Jahn–Teller distortion that alternates from ion to ion. So r²SCAN+U could have missed a gap that needs such a distortion, or an order of the orbitals or charges.", "The crystal comes out as a metal with its U, which suits insulators: a U favours moments, and an order of charges or orbitals that would open a gap can be missed.", "The ground state leaves out spin–orbit coupling, which is strong on Ru, and can change or remove the moments, and with them the order and any gap."]}}